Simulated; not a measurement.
{"material": "amorphous Al₂Mg₂O₅ on GaN", "family": "amorphous insulators on GaN and silicon carbide", "design": {"channel": "GaN", "host": "Mg", "guest": "Al", "share": 0.5, "nitrogen": 0}, "what": "one cell of amorphous Al₂Mg₂O₅", "formula": "Al28Mg28O70", "method": "Quenched from the melt with the learned potential PET-MAD, which also gave the vibrations, and relaxed with its cell in r²SCAN (our DFT code). The gap with vibrations is from one snapshot, so its difference from the gap at rest is noisy. A gap is at Γ. It passes over one filled level for every 20 anions, and up to as many empty ones that are spread over fewer than ten atoms. The optical permittivity is from r²SCAN in VASP.", "check_against_measurements": {"summary": "Barriers for holes were compared with 18 photoemission values from three groups, mostly of simple oxides on GaN. A change of insulator within one group's values was 0.63 eV off, against 1.03 eV for predicting no change, but among the metal oxides alone it was hardly better than predicting no change. Barriers for electrons failed the same check (1.6 eV off, no better than no change), and oxynitrides, the interface's own dipole and the other properties are unchecked.", "properties": {"barrier for holes": {"bar": "missed, with an error in a change of 0.63 eV, where 0.5 was allowed and predicting no change gives 1.03", "least_change_taken_as_resolved": "0.65 eV"}}, "failed": {"barrier for electrons": "an error in a change of 1.63 eV, against a bar of 0.50 and 1.60 for predicting no change"}}, "known_limit": "Against 12 measured cases on GaN and SiC, ten of this method's conduction edges were within about 0.8 eV, as often high as low. MgO's was about 3 eV too low, and that of an oxide of Al and Ti 1.5 eV too high. So a change in the barrier for electrons between insulators was no better than predicting none.", "caveats": ["By our own rule, a cell is partly crystallised if its cations' strongest Bragg peak is over half a perfect crystal's. Glassy ones have 0.15 to 0.4 of it, and some lie between.", "The hybrid's gaps of these glasses can miss those of real films by about 2 eV either way. Silica's is 9.9 eV against a measured 8.9 (Afanas'ev and Stesmans, 2000), and MgO's barriers on GaN are 2.3 eV for holes and 0.1 for electrons, against a measured 1.2 and 2.8 (Supardan and colleagues, 2019)."], "quench_ps": 14.1, "partly_crystallised": false, "density_g_cm3": 2.693, "optical_permittivity_zz": 2.596, "gap_ev": {"r2scan": 4.004, "hse06": 5.072, "dielectric_dependent_pbe0": 7.139, "dielectric_dependent_pbe0_with_vibrations": 6.797}, "cations": {"Al": {"anions_around": 4.0, "median_bond_angstrom": 1.769}, "Mg": {"anions_around": 4.429, "median_bond_angstrom": 2.006}}, "largest_force_left_ev_angstrom": 0.056, "structure_from_learned_potential": {"lattice_angstrom": [[11.584, 0.0, 0.0], [0.0, 11.584, 0.0], [0.0, 0.0, 11.584]], "sites_fractional": [["Al", 0.108, 0.8273, 0.4106], ["Mg", 0.741, 0.2358, 0.2793], ["O", 0.8322, 0.1651, 0.5751], ["O", 0.7773, 0.5876, 0.8577], ["Mg", 0.5717, 0.4588, 0.6298], ["Al", 0.3331, 0.427, 0.5012], ["O", 0.5761, 0.5402, 0.3398], ["Al", 0.708, 0.8975, 0.9218], ["Mg", 0.6074, 0.6419, 0.7817], ["O", 0.4411, 0.6119, 0.8659], ["O", 0.8338, 0.7455, 0.6845], ["O", 0.1011, 0.9201, 0.0287], ["Mg", 0.959, 0.8038, 0.0307], ["O", 0.3618, 0.0987, 0.5706], ["Al", 0.5954, 0.1372, 0.0561], ["O", 0.4042, 0.3743, 0.6313], ["Al", 0.8891, 0.2921, 0.6384], ["O", 0.9656, 0.2077, 0.7336], ["Al", 0.252, 0.9456, 0.9741], ["Mg", 0.0257, 0.9591, 0.8649], ["O", 0.4655, 0.4698, 0.084], ["O", 0.7866, 0.9119, 0.2597], ["Mg", 0.7385, 0.6209, 0.0324], ["O", 0.5983, 0.3207, 0.2455], ["O", 0.0968, 0.2949, 0.3195], ["O", 0.9696, 0.7558, 0.189], ["O", 0.3662, 0.3506, 0.8853], ["Mg", 0.2885, 0.076, 0.7485], ["Al", 0.6781, 0.0197, 0.2676], ["Mg", 0.4913, 0.739, 0.9708], ["O", 0.9339, 0.5539, 0.0546], ["Mg", 0.6552, 0.7933, 0.5654], ["O", 0.5825, 0.7003, 0.1024], ["O", 0.3516, 0.5729, 0.4736], ["O", 0.7033, 0.4616, 0.0622], ["Al", 0.0936, 0.2963, 0.4762], ["Al", 0.7542, 0.4351, 0.8092], ["O", 0.3674, 0.847, 0.9461], ["O", 0.6206, 0.3645, 0.4988], ["Al", 0.3937, 0.0395, 0.2114], ["O", 0.9862, 0.9476, 0.6848], ["O", 0.5693, 0.2761, 0.9992], ["Al", 0.8985, 0.6705, 0.8087], ["Mg", 0.8497, 0.155, 0.8527], ["Al", 0.9251, 0.8595, 0.2916], ["O", 0.0028, 0.5115, 0.2886], ["O", 0.2195, 0.2282, 0.7413], ["Al", 0.3, 0.642, 0.3441], ["O", 0.2271, 0.4821, 0.7523], ["Al", 0.3054, 0.3489, 0.7496], ["O", 0.7936, 0.405, 0.6657], ["Mg", 0.7056, 0.7883, 0.177], ["O", 0.7815, 0.6378, 0.2217], ["O", 0.2342, 0.5404, 0.9907], ["O", 0.2237, 0.6957, 0.764], ["O", 0.5284, 0.9746, 0.2631], ["Mg", 0.3653, 0.2273, 0.003], ["O", 0.6457, 0.7519, 0.3934], ["Al", 0.4752, 0.002, 0.6065], ["O", 0.9235, 0.2888, 0.1454], ["Al", 0.2092, 0.2265, 0.2366], ["O", 0.0656, 0.3346, 0.9714], ["O", 0.9915, 0.1174, 0.941], ["O", 0.9553, 0.8061, 0.4297], ["Al", 0.8433, 0.9004, 0.7004], ["Al", 0.9631, 0.363, 0.2748], ["O", 0.185, 0.4151, 0.4981], ["Mg", 0.5108, 0.8539, 0.37], ["Al", 0.1237, 0.5869, 0.7077], ["O", 0.6066, 0.4612, 0.7912], ["O", 0.3141, 0.5511, 0.2266], ["Mg", 0.8532, 0.3949, 0.0323], ["O", 0.4193, 0.7288, 0.3231], ["O", 0.1084, 0.153, 0.5099], ["O", 0.9692, 0.362, 0.5306], ["O", 0.1919, 0.9348, 0.8064], ["O", 0.2767, 0.3157, 0.1332], ["O", 0.0109, 0.5644, 0.8065], ["O", 0.4123, 0.3385, 0.4074], ["O", 0.5064, 0.8763, 0.5319], ["O", 0.0692, 0.931, 0.291], ["O", 0.2926, 0.114, 0.3062], ["Mg", 0.467, 0.9843, 0.8999], ["Al", 0.7106, 0.6198, 0.3546], ["O", 0.6164, 0.0157, 0.965], ["Mg", 0.0866, 0.2397, 0.8363], ["Mg", 0.0688, 0.5014, 0.9594], ["Mg", 0.0877, 0.5496, 0.4377], ["O", 0.0608, 0.643, 0.5839], ["O", 0.7046, 0.1205, 0.158], ["O", 0.7033, 0.1034, 0.3873], ["Mg", 0.9885, 0.0926, 0.6042], ["Mg", 0.1202, 0.8451, 0.6706], ["O", 0.969, 0.791, 0.8666], ["O", 0.8326, 0.3514, 0.3435], ["O", 0.4243, 0.9599, 0.7417], ["O", 0.5826, 0.1112, 0.5988], ["O", 0.7501, 0.9365, 0.5857], ["Mg", 0.903, 0.6899, 0.5398], ["O", 0.4541, 0.1256, 0.1085], ["Mg", 0.4761, 0.2336, 0.5408], ["Mg", 0.237, 0.058, 0.468], ["Al", 0.1374, 0.984, 0.1656], ["Al", 0.9318, 0.6089, 0.197], ["O", 0.2851, 0.9567, 0.1388], ["O", 0.583, 0.6349, 0.6128], ["Mg", 0.5008, 0.4378, 0.9131], ["O", 0.8052, 0.9763, 0.8296], ["Al", 0.7163, 0.0796, 0.5362], ["O", 0.8061, 0.5823, 0.4617], ["Al", 0.5894, 0.3802, 0.1091], ["Al", 0.2939, 0.5818, 0.8557], ["Mg", 0.3311, 0.8249, 0.7822], ["Al", 0.0224, 0.2145, 0.0549], ["O", 0.1167, 0.136, 0.1481], ["O", 0.1813, 0.8997, 0.5183], ["O", 0.8099, 0.3191, 0.888], ["O", 0.6095, 0.7985, 0.8583], ["O", 0.1633, 0.6938, 0.3688], ["Al", 0.3096, 0.4632, 0.1049], ["O", 0.3197, 0.0785, 0.9255], ["Mg", 0.4999, 0.6507, 0.4661], ["O", 0.7838, 0.8119, 0.0256], ["Mg", 0.4837, 0.6093, 0.2033], ["Al", 0.5496, 0.3907, 0.3677], ["Mg", 0.7937, 0.4192, 0.4893]]}, "structure_after_r2scan": {"lattice_angstrom": [[11.841, 0.109, -0.034], [0.109, 11.099, 0.192], [-0.034, 0.192, 11.998]], "sites_fractional": [["Al", 0.1002, 0.8229, 0.4086], ["Mg", 0.71, 0.235, 0.3035], ["O", 0.8255, 0.166, 0.5653], ["O", 0.8097, 0.5659, 0.8754], ["Mg", 0.6799, 0.4922, 0.5816], ["Al", 0.3328, 0.4211, 0.5002], ["O", 0.567, 0.5701, 0.3582], ["Al", 0.704, 0.8927, 0.9222], ["Mg", 0.5659, 0.6365, 0.77], ["O", 0.4169, 0.6545, 0.8402], ["O", 0.849, 0.7309, 0.6949], ["O", 0.1055, 0.9083, 0.0367], ["Mg", 0.9602, 0.773, 0.0333], ["O", 0.3604, 0.0842, 0.5669], ["Al", 0.5937, 0.1337, 0.0647], ["O", 0.3889, 0.3546, 0.6244], ["Al", 0.8787, 0.2988, 0.621], ["O", 0.9546, 0.2134, 0.7209], ["Al", 0.2516, 0.9392, 0.0026], ["Mg", 0.0411, 0.9449, 0.8668], ["O", 0.4692, 0.4767, 0.0549], ["O", 0.7826, 0.9102, 0.2588], ["Mg", 0.7091, 0.6437, 0.9877], ["O", 0.5936, 0.3504, 0.2436], ["O", 0.0991, 0.2882, 0.3101], ["O", 0.9597, 0.758, 0.1937], ["O", 0.3768, 0.3176, 0.8673], ["Mg", 0.279, 0.071, 0.7628], ["Al", 0.6665, 0.0087, 0.2803], ["Mg", 0.4848, 0.7329, 0.976], ["O", 0.9581, 0.5659, 0.0658], ["Mg", 0.6537, 0.7973, 0.5701], ["O", 0.5764, 0.7216, 0.1099], ["O", 0.3424, 0.5745, 0.473], ["O", 0.71, 0.4907, 0.0712], ["Al", 0.0879, 0.2899, 0.462], ["Al", 0.7566, 0.4326, 0.8147], ["O", 0.3663, 0.8521, 0.9618], ["O", 0.6715, 0.3737, 0.4596], ["Al", 0.3913, 0.0405, 0.2064], ["O", 0.9842, 0.9412, 0.6878], ["O", 0.5973, 0.2812, 0.0129], ["Al", 0.9146, 0.6567, 0.8162], ["Mg", 0.8532, 0.1511, 0.8487], ["Al", 0.9189, 0.8599, 0.2936], ["O", 0.9766, 0.4991, 0.3021], ["O", 0.2098, 0.2229, 0.7298], ["Al", 0.2979, 0.6492, 0.3452], ["O", 0.2353, 0.4778, 0.7509], ["Al", 0.3049, 0.3366, 0.7416], ["O", 0.7938, 0.4118, 0.6745], ["Mg", 0.7181, 0.7852, 0.166], ["O", 0.7795, 0.64, 0.2507], ["O", 0.2455, 0.5445, 0.9851], ["O", 0.2095, 0.6985, 0.7556], ["O", 0.5171, 0.9788, 0.2696], ["Mg", 0.2906, 0.2432, 0.9882], ["O", 0.6399, 0.784, 0.4062], ["Al", 0.471, 0.9977, 0.6298], ["O", 0.9601, 0.316, 0.1058], ["Al", 0.2116, 0.2294, 0.2305], ["O", 0.1247, 0.3127, 0.9532], ["O", 0.9976, 0.1144, 0.9282], ["O", 0.9521, 0.7989, 0.4282], ["Al", 0.8465, 0.8918, 0.7102], ["Al", 0.9725, 0.3457, 0.2471], ["O", 0.1879, 0.402, 0.48], ["Mg", 0.4968, 0.8806, 0.3986], ["Al", 0.1239, 0.5785, 0.7059], ["O", 0.6126, 0.4708, 0.8081], ["O", 0.3351, 0.5753, 0.2207], ["Mg", 0.8494, 0.423, 0.021], ["O", 0.4044, 0.7556, 0.3471], ["O", 0.1001, 0.1428, 0.5052], ["O", 0.9642, 0.3645, 0.5134], ["O", 0.1907, 0.9299, 0.7923], ["O", 0.276, 0.3334, 0.137], ["O", 0.0267, 0.5474, 0.8123], ["O", 0.4338, 0.3455, 0.4182], ["O", 0.4955, 0.8638, 0.5605], ["O", 0.0608, 0.9323, 0.2917], ["O", 0.2977, 0.119, 0.3018], ["Mg", 0.4495, 0.0126, 0.9297], ["Al", 0.7001, 0.6462, 0.372], ["O", 0.6137, 0.0101, 0.9713], ["Mg", 0.0786, 0.2393, 0.8154], ["Mg", 0.0848, 0.4898, 0.9693], ["Mg", 0.0866, 0.543, 0.4369], ["O", 0.0582, 0.6224, 0.5812], ["O", 0.6837, 0.1215, 0.1787], ["O", 0.6799, 0.0869, 0.4016], ["Mg", 0.9812, 0.0896, 0.6012], ["Mg", 0.1279, 0.8458, 0.6657], ["O", 0.9738, 0.782, 0.8755], ["O", 0.8525, 0.3007, 0.3098], ["O", 0.4262, 0.9728, 0.7674], ["O", 0.5781, 0.1074, 0.6077], ["O", 0.7515, 0.9306, 0.599], ["Mg", 0.9047, 0.685, 0.5482], ["O", 0.4458, 0.111, 0.0856], ["Mg", 0.4643, 0.2235, 0.5431], ["Mg", 0.235, 0.0524, 0.4699], ["Al", 0.1321, 0.9763, 0.1698], ["Al", 0.92, 0.6073, 0.2039], ["O", 0.2798, 0.9488, 0.1537], ["O", 0.59, 0.6368, 0.6104], ["Mg", 0.5138, 0.3856, 0.9069], ["O", 0.7957, 0.9712, 0.8276], ["Al", 0.7094, 0.0768, 0.5448], ["O", 0.7896, 0.5851, 0.4782], ["Al", 0.5973, 0.4024, 0.1064], ["Al", 0.2869, 0.5854, 0.8468], ["Mg", 0.3302, 0.8231, 0.8014], ["Al", 0.0413, 0.2115, 0.0331], ["O", 0.1254, 0.1361, 0.1397], ["O", 0.1757, 0.8898, 0.5116], ["O", 0.8169, 0.3151, 0.8956], ["O", 0.6223, 0.7645, 0.8758], ["O", 0.1567, 0.6863, 0.3614], ["Al", 0.328, 0.4817, 0.104], ["O", 0.2838, 0.0782, 0.9357], ["Mg", 0.4785, 0.6676, 0.4902], ["O", 0.7872, 0.8038, 0.0211], ["Mg", 0.4856, 0.6595, 0.2289], ["Al", 0.5578, 0.4105, 0.3694], ["Mg", 0.836, 0.426, 0.4139]]}, "run_times": ["r²SCAN and HSE06 on the channel's crystal in our DFT code (4 atoms): 11 s on 16 vCPUs (Intel Xeon).", "melt, quench and vibrations of the glass with PET-MAD, 6 runs (126 atoms): 1,269 to 2,663 s each on 4 vCPUs (AMD EPYC, Intel Xeon).", "r²SCAN relaxation of the glass in our DFT code, 6 runs (126 atoms): 90 to 244 s each on 16 vCPUs (AMD EPYC, Intel Xeon).", "levels of the glass in our DFT code, once with HSE06 and twice with dielectric-dependent PBE0, 6 runs (126 atoms): 185 to 324 s each on 16 vCPUs (AMD EPYC).", "melt and quench of the insulator on the channel with PET-MAD, 10 runs (312 atoms): 692 to 1,332 s each on 16 vCPUs (AMD EPYC, Intel Xeon).", "r²SCAN relaxation of the stack in our DFT code, 10 runs (402 atoms): 285 to 746 s each on 16 vCPUs (AMD EPYC, Intel Xeon)."]}